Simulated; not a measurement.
{"formula": "NiRh2Te4", "space_group": "C2/m", "property": "electric field gradients and quadrupole couplings", "method": {"name": "r²SCAN", "program": "our DFT code", "known_error": "In our tests on 74 crystals, none a known magnet or with a U, 83 quadrupole couplings lay typically 10% from the measured ones, but small ones can be far off, and in four salts with nearly degenerate d orbitals Fe's Mössbauer splittings were mostly 1.6 to 3 times too large."}, "notes": ["The gradients are for atoms at rest. Vzz is the tensor's principal value of largest size. A coupling is the size of eQVzz/h, for the isotope's tabulated quadrupole moment Q (Stone, IAEA, INDC(NDS)-0833, 2021). A site's number counts its element's sites in the structure's order.", "Spin–orbit coupling is left out, which can move the gradients at and beside Te. In our tests it moved some heavy elements' by next to nothing, and Bi's in Bi₂Se₃ by over half.", "The gradient at Ni is less sure than the known error says. In our repeats of gradients over 0.3 × 10²¹ V/m² that passed our other checks, our DFT code's and VASP's sizes differed by over a quarter at 17 of 48 sites of Ni and 12 of 44 of Ir, against 4% of all others.", "The gradients are those of the magnetic state, whose order, uneven filling of the orbitals or slight distortion can give a site a gradient or an asymmetry that the structure's symmetry forbids. Where it makes a site's atoms differ, the largest is given. An NQR line leaves out the hyperfine field of that order, which would split it.", "The remaining notes are on the crystal's structure and ground state.", "r²SCAN can give a metal moments that are too large, or that the real one lacks, and can choose the wrong order."], "caution": "Some of these results are doubtful; see the notes after them.", "values": {"sites": {"Ni": {"Vzz_1e21_V_per_m2": -5.13, "asymmetry": 0.41, "Vzz_axis": "at 66° to its shortest bond (to Te)", "isotope": "61Ni", "quadrupole_coupling_size_MHz": 20.1, "highest_NQR_line_MHz": 10.3}, "Rh": {"Vzz_1e21_V_per_m2": 1.82, "asymmetry": 0.04}, "Te1": {"Vzz_1e21_V_per_m2": 9.3, "asymmetry": 0.8}, "Te2": {"Vzz_1e21_V_per_m2": -11.6, "asymmetry": 0.15}}}, "structure": {"cell": {"a": 12.881, "b": 3.994, "c": 6.917, "beta": 121.46}, "sites": [["Ni", "2a", 0, 0, 0], ["Rh", "4i", 0.2571, 0, 0.2691], ["Te", "4i", 0.1229, 0, 0.4561], ["Te", "4i", 0.371, 0, 0.0323]], "relaxed_in": "r²SCAN", "starting_structure": "a calculated one from the Alexandria database"}, "ground_state": {"method": "r²SCAN", "program": "our DFT code", "energy_above_hull_meV_per_atom": 55, "magnetic_order": "antiferromagnetic"}, "notes_on_the_results": {"notes": ["By Löwdin's projections, Ni's d orbitals hold 8.90 electrons, and dxy + dx²−y² − (dxz + dyz)/2 − dz² is −0.12, with z along the axis of Vzz. These counts move charge from anions to cations, so they compare only between sites with like neighbours, and to about 0.03 electron. A positive imbalance makes Vzz more positive, but uneven p orbitals, which aren't counted, often outweigh it.", "At Rh, Te1 and Te2, a coarser mesh of k-points may change the gradient by up to a quarter, or by 0.04 × 10²¹ V/m² where it is small.", "Where the asymmetry is near 1, Vzz's sign and axis say little.", "The remaining notes are on the crystal's structure and ground state.", "The crystal lies 55 meV per atom above another structure of this formula, one built by analogy with a form of NiRh₂S₄, in space group Fd-3m."]}, "run_times": {"this_property": ["Our DFT code, r²SCAN single point with electric field gradients, 2 runs (14 atoms, spin-polarised): 44 s (320 k-points) and 2.2 min (735 k-points) on 16 vCPUs (AMD EPYC).", "Our DFT code, r²SCAN single point (14 atoms, 320 k-points, spin-polarised): 52 s on 16 vCPUs (AMD EPYC).", "Together these used 61 vCPU-minutes."]}}